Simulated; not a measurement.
{"formula": "Ba2ErNbO6", "space_group": "Fm-3m", "property": "orbital make-up of the electronic states", "method": {"name": "r²SCAN, with Löwdin's projections of the states", "program": "our DFT code", "known_error": "In our tests on 61 crystals, our DFT code and VASP agreed within 0.05 eV on a centre and 1 point on a share nine times in ten, but another choice of orbitals often changes a share by 10 to 60% of itself, and typically moves a centre by 0.1 eV, or by 0.3 for an early metal's d and 0.7 for a metal's p."}, "notes": ["Our DFT code projects the states on free atoms' orbitals, made orthogonal by Löwdin's method, and our own script averages over energy, so counts and shares are approximate.", "A shell's centre is the mean energy of the middle 80% of its filled states, over all its element's atoms, and its marks are the means around their 10% and 90% points. Its count includes its share of the bonds, so a formally empty shell has one too.", "What a shell has below the lowest energy that is counted, as in the 2s bands of N, O and F, is left out, so its count can be short.", "Energies are from the valence-band top, and states are counted down to −12 eV, or −17 for Ba 5p. A shell may have gaps between its marks, so its centre is a mean and needn't be a level. Weight in a distant band can pull a mark far out, and the centre too.", "The shares of the highest filled and the lowest empty state are means over any states that are degenerate with them. Those within 0.3 eV can differ, since a flatter band nearby can outweigh that state.", "The rest of the states lies in shells that aren't named, such as most elements' outer s, or in no orbital, as between the atoms. Most metals' empty p shells aren't projected on, so their neighbours' counts and shares take in part of that weight.", "The empty d shell of Ba is projected on for the shares, and not for the counts.", "The d shells of Ba and Er are wide enough to take in part of the neighbours' states, so their weight in the filled states can be too high.", "These states are calculated without spin–orbit coupling, which would split Ba 5p.", "The remaining notes are on the crystal's structure and ground state.", "Er is calculated as trivalent, with its 4f electrons held in the core, so their moment and levels are left out. Its PAW file is pslibrary's, regenerated with an added f projector that was set by agreement with VASP.", "The gap in r²SCAN is usually too narrow, but the 4f levels that are left out, above all Pr's and Tb's, can really lie inside a wide gap, and make the real one narrower still."], "values": {"filled_shells": {"Ba 5p": {"electrons_per_atom": 5.9, "centre_eV": -10.73, "lower_mark_eV": -11.0, "upper_mark_eV": -10.0}, "Er 5d": {"electrons_per_atom": 1.3, "centre_eV": -2.41, "lower_mark_eV": -5.9, "upper_mark_eV": -1.0}, "Nb 4d": {"electrons_per_atom": 2.6, "centre_eV": -3.22, "lower_mark_eV": -4.0, "upper_mark_eV": -2.6}, "O 2p": {"electrons_per_atom": 5.1, "centre_eV": -1.68, "lower_mark_eV": -3.5, "upper_mark_eV": -0.4}}, "shares_within_0.3_eV_of_the_valence_band_top_percent": {"O 2p": 97, "Ba 5d": 2, "the rest": 1}, "shares_within_0.3_eV_of_the_conduction_band_bottom_percent": {"Nb 4d": 62, "Er 5d": 19, "O 2p": 9, "Ba 5d": 8, "the rest": 2}, "shares_of_the_highest_filled_state_percent": {"O 2p": 99, "the rest": 1}, "shares_of_the_lowest_empty_state_percent": {"Nb 4d": 55, "Er 5d": 25, "O 2p": 9, "Ba 5d": 9, "the rest": 2}}, "structure": {"cell": {"a": 8.419}, "sites": [["Ba", "8c", 0.25, 0.25, 0.25], ["Er", "4a", 0, 0, 0], ["Nb", "4b", 0.5, 0.5, 0.5], ["O", "24e", 0.2629, 0, 0]], "relaxed_in": "r²SCAN", "starting_structure": "a calculated one from the Materials Project"}, "ground_state": {"method": "r²SCAN", "program": "our DFT code", "energy_above_hull_meV_per_atom": 0, "magnetic_order_without_4f_moments": "none"}, "notes_on_the_results": {"notes": ["The highest energy at which Ba 5p holds most of the states is −10.51 eV, and the next band begins 6.30 eV above that."]}, "run_times": {"this_property": ["Our DFT code, r²SCAN single point with density of states, 2 runs (10 atoms, 5×5×5 k-mesh, 12×12×12 k-mesh for the density of states): 7 to 13 s each on 16 vCPUs (AMD EPYC).", "Of these, the runs added for the analysis of the shells (methods run: r²SCAN) used 3.5 vCPU-minutes.", "Of these, the runs added for the analysis of the band edges (methods run: r²SCAN) used 1.9 vCPU-minutes.", "A calculation may also rest on runs that weren't added for it."]}}